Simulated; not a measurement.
{"formula": "Rb2PdCl2F4", "space_group": "I4/mmm", "property": "refractive index and optical absorption", "method": {"name": "r²SCAN by independent particles, moved to HSE06's gap, without excitons, local fields, phonons or spin–orbit coupling", "program": "dft", "known_error": "In our tests on 54 crystals with direct gaps over 1.2 eV, it missed the refractive index measured below the gap by 3% on average, while Abbe numbers were about a quarter too high, and absorption near the edge was often only half the measured."}, "notes": ["If this gap lies between the filled and the empty d levels of Pd, excitations within that shell can absorb light far below it.", "The onsets share the error of HSE06's gap. We have no test on such crystals, and in our tests on nine compounds of Pd, Pt or Ir without moments, none an oxide, fluoride or chloride, HSE06 missed the measured gap by 0.3 eV on average, either way.", "Coordinates of k are in the reciprocal axes of the conventional cell.", "The remaining notes are on the crystal's structure and ground state.", "In our tests on compounds of Rh, Ir, Pd, Pt or Au with oxygen or a halogen, the gap in r²SCAN was typically 30 to 50% narrower than HSE06's, which may itself be too wide."], "caution": "Some of these results are doubtful; see the notes after them.", "structure": {"cell": {"a": 6.701, "c": 8.105}, "sites": [["Rb", "4d", 0, 0.5, 0.25], ["Pd", "2a", 0, 0, 0], ["Cl", "4e", 0, 0, 0.2846], ["F", "8h", 0.2037, 0.2037, 0]], "relaxed_in": "r²SCAN", "starting_structure": "a calculated one, made by putting other elements into a structure from the Materials Project or the Crystallography Open Database and relaxing it with the learned potential PET-OMat"}, "values": {"refractive_index_at_long_wavelengths": 1.81, "electronic_permittivity": 3.29, "refractive_index_at_589_nm": 1.9, "refractive_index_at_589_nm_by_polarisation": {"across c": 1.74, "along c": 2.18}, "birefringence_at_long_wavelengths": 0.333, "birefringence_at_589_nm": 0.442, "abbe_number": 12, "onset_of_direct_absorption_at_1_per_μm_eV": 3.77, "onset_above_band_gap_eV": 0.91, "onset_of_direct_absorption_at_10_per_μm_eV": 3.86, "direct_absorption_at_589_nm_per_μm": 0, "efficiency_of_an_ideal_solar_cell_0.5_μm_thick_by_direct_absorption_percent": 1.4}, "ground_state": {"method": "r²SCAN", "program": "dft", "energy_above_hull_meV_per_atom": 26, "magnetic_order": "none"}, "notes_on_the_results": {"notes": ["Every transition is moved up by 1.14 eV, which makes the least direct gap 2.87 eV, as in HSE06. That is also its band gap.", "The transition across r²SCAN's least direct gap, at the zone-boundary point k = (0, 0, 1), is forbidden or nearly so: its Kane energy 2|p|²/m is under 0.01 eV. The first transition at that point whose mean Kane energy is 1 eV or more lies 1.00 eV higher.", "Direct absorption that is under 1 per μm, but can still matter in a thick piece, begins at the least direct gap of 2.87 eV.", "Some polarisation reaches 1 per μm at 3.39 eV, and each has done so by 3.63 eV. But they don't all reach it at once until 3.82 eV. By axis, it is first reached at 3.62 eV across c and 3.39 eV along c.", "Up to 10 eV, the mean ε₂, smoothed by 0.1 eV, has peaks of 7.0 at 4.0 eV, 3.1 at 6.1 eV and 7.2 at 7.0 eV.", "Sunlight (AM1.5G) offers 2.6 mA/cm² above the band gap of 2.87 eV, of which a film 500 nm thick on a mirror, with no reflection at its front, absorbs 0.6. With only the radiative loss of a perfect absorber with that gap, a film's efficiency would be 1.4%.", "Spin–orbit coupling, which is left out, narrows the band gap by 0.06 eV, and may move the onsets by as much."]}, "run_times": {"this_property": ["HSE06 single point with band energies (9 atoms, 75 k-points, bands at 4 k-points): 14 s on 16 vCPUs (Intel Xeon).", "r²SCAN single point with independent-particle optics (9 atoms, 5×5×5 k-mesh, 80 bands, k·p interpolation between the k-points): 40 s on 4 vCPUs (Intel Xeon).", "r²SCAN single point with independent-particle optics (9 atoms, 5×5×5 k-mesh, 1 k-point for the optics, 21 empty bands): 9 s on 4 vCPUs (Intel Xeon).", "Together these used 7.0 vCPU-minutes."]}}